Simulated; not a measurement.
{"formula": "GdHfF7", "space_group": "P2_1", "property": "band gap", "method": {"name": "HSE06, without phonons or spin–orbit coupling, but for the values that name the coupling", "program": "dft", "known_error": "In our tests on 19 halides to which it gave over 6 eV, HSE06 was 2 eV narrower than the measured gap on average."}, "notes": ["That is with the moments along c, and is only an estimate, since a magnet's band edges may be other states in the two methods.", "Coordinates of k are in the reciprocal axes of the conventional cell.", "The remaining notes are on the crystal's structure and ground state.", "r²SCAN can choose the wrong magnetic order, or give one to a crystal that really has none."], "caution": "The crystal's structure or ground state is in some doubt; see the notes after the results.", "values": {"band_gap_eV": 9.18, "gap_type": "indirect, but nearly direct", "valence_top_at": "zone-boundary point k = (0.5, 0, −0.5)", "conduction_bottom_at": "Γ", "least_direct_gap_eV": 9.2, "least_direct_gap_at": "Γ", "band_gap_with_spin_orbit_eV": 8.9}, "structure": {"cell": {"a": 6.111, "b": 5.781, "c": 8.279, "beta": 102.78}, "sites": [["Gd", "2a", 0.155, 0, 0.1873], ["Hf", "2a", 0.3132, 0.991, 0.725], ["F", "2a", 0.0667, 0.2232, 0.7102], ["F", "2a", 0.0498, 0.3068, 0.0231], ["F", "2a", 0.1016, 0.7219, 0.7089], ["F", "2a", 0.2646, 0.9981, 0.4786], ["F", "2a", 0.3598, 0.9864, 0.9717], ["F", "2a", 0.4462, 0.2533, 0.2673], ["F", "2a", 0.4418, 0.7286, 0.2554]], "relaxed_in": "r²SCAN", "starting_structure": "a calculated one from the Materials Project"}, "ground_state": {"method": "r²SCAN", "program": "dft", "energy_above_hull_meV_per_atom": 17, "band_gap_eV": 6.51, "band_gap_with_spin_orbit_eV": 6.23, "magnetic_order": "antiferromagnetic", "kind_of_order_is_decided_in_this_method": false}, "notes_on_the_results": {"notes": ["The gap with spin–orbit coupling is HSE06's, less the 0.28 eV that the coupling takes from the gap in r²SCAN on this structure.", "The remaining notes are on the crystal's structure and ground state.", "The magnetic order is undecided, since the lowest states are too close to rank with confidence.", "The gap depends on the order: in r²SCAN and on the same k-points, another state, with a net moment of 7.0 μB per formula unit, has a gap that is 0.09 eV narrower."]}, "run_times": {"this_property": ["HSE06 single point with band energies (18 atoms, 18 k-points, bands at 7 k-points, spin-polarised): 74 s on 16 vCPUs (Intel Xeon)."]}}